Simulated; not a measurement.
{"property": "how strain changes a point defect's energies", "host": "fluorite-type NiSi2", "formula": "NiSi2", "defect": "As on a site of Si", "symbol": "As_Si", "method": "Plane-wave PAW DFT, in a supercell of 96 sites with 6×6×6 k-points, Methfessel–Paxton smearing of 0.2 eV and the defect's own symmetry, at 0 K and without vibrations, dispersion or spin–orbit coupling. It started on that site and was rattled and relaxed, and no other site was searched. PBEsol relaxed the atoms to 0.005 eV/Å without strain, and to 0.01 at each strain of the series. r²SCAN and RPBE each moved the atoms again, without strain. Each method has its own lattice and elastic constants, and its cutoff's middle is 390 eV in PBEsol, 570 eV in r²SCAN and 390 eV in RPBE. Each relaxed cell was searched for lower electronic states of that symmetry. A strained one starts from the unstrained structure and magnetic order, so another form may come lower under strain. Dipoles come from the stress less the perfect supercell's, averaged over the defect's own symmetry.", "known_error": "On about 4×4×4 k-points the main method (PBEsol, or RPBE in Fe, Co and Ni) missed 63 measured volumes of solutes and vacancies in elemental metals by just over 25% of their mean size on average, with every clear sign right, which narrowly fails a mark that was set beforehand. It was worst in iron and for both vacancies that were checked, whose contractions came out about twice the measured ones. No compound was checked. The series' departures from straight lines depend on the k-mesh, and are unsure.", "definitions": "Strain and stress are positive in tension. The conventional cell's a lies along x and its b in the plane of x and y, and tensors are listed as xx, yy, zz, yz, xz and xy. The elastic dipole is minus the formation energy's slope in the strain, with the atoms' chemical potentials fixed. The relaxation volume is that energy's slope in the pressure, where 1 Å³ is 6.24 meV/GPa. It's the crystal's change of volume at a fixed number of sites. An atom's listed neighbours are only its nearest, and may leave out bonds that are over about a tenth longer. Under biaxial strain the crystal is a film on the named plane with a free face, and under uniaxial stress a bar along the named direction with free sides, both by linear elasticity.", "notes": [], "host_crystal": {"space_group": "Fm-3m", "a_b_c_Å": {"PBEsol": [5.39, 5.39, 5.39], "r²SCAN": [5.386, 5.386, 5.386], "RPBE": [5.479, 5.479, 5.479]}, "volume_per_atom_Å3": {"PBEsol": 13.05, "r²SCAN": 13.02, "RPBE": 13.7}, "bulk_modulus_GPa": {"PBEsol": 160, "r²SCAN": 162, "RPBE": 138}, "elastic_constants_in_PBEsol_GPa": {"C11": 198, "C12": 141, "C44": 81}}, "structure_in_PBEsol": {"point_group_within_0.04_Å": "-43m", "in_words": "One As has 4 Ni at 2.41 Å, and lies on a site of Si, which in the perfect crystal has 4 neighbours at a mean 2.33 Å.", "nearest_atoms_Å": ["As 0.00 0.00 0.00", "Ni -1.39 -1.39 -1.39", "Ni 1.39 1.39 -1.39", "Ni 1.39 -1.39 1.39", "Ni -1.39 1.39 1.39"]}, "Bader_charges_and_volumes_in_PBEsol": "As -0.09 e and 16.4 Å³; the perfect host's Ni -0.98 e and 13.4 Å³; the perfect host's Si +0.49 e and 12.9 Å³", "elastic_dipole_eV": {"PBEsol": [5.1, 5.1, 5.1, 0.0, 0.0, 0.0], "r²SCAN": [5.9, 5.9, 5.9, 0.0, 0.0, 0.0], "RPBE": [5.0, 5.0, 5.0, 0.0, 0.0, 0.0]}, "relaxation_volume_Å3": {"PBEsol": 5.1, "r²SCAN": 5.8, "RPBE": 5.9}, "slopes_of_the_formation_energy": {"meV_per_%_of_biaxial_strain": {"(0 0 1)": {"PBEsol": -29, "r²SCAN": -36, "RPBE": -29}}, "meV_per_%_of_strain_under_uniaxial_stress": {"[1 0 0]": {"PBEsol": -9, "r²SCAN": -11, "RPBE": -9}}}, "agreement_of_the_methods": "Each of the defect's volumes and slopes has 3 methods. Of the 3 that aren't close to zero, they agree on every sign, and their range is a median 19% of the largest size.", "series_in_PBEsol": {"hydrostatic_pressure": {"volume_change_%": [-1.5, 0.0, 1.5], "pressure_GPa": [2.49, 0.0, -2.32], "defect": {"change_in_formation_energy_meV": [78, 0, -76], "mean_distance_from_As_to_its_4_nearest_Ni_Å": [2.397, 2.409, 2.422]}}, "biaxial_strain_on_(0 0 1)": {"strain_%": [-2.0, -1.0, 0.0, 1.0, 2.0], "stress_GPa": [-3.0, -1.44, 0.0, 1.37, 2.76], "volume_change_per_unit_strain": 0.57, "defect": {"change_in_formation_energy_meV": [85, 36, 0, -20, -26], "mean_distance_from_As_to_its_4_nearest_Ni_Å": [2.399, 2.404, 2.409, 2.414, 2.417]}}, "uniaxial_stress_along_[1 0 0]": {"strain_%": [-1.0, 0.0, 1.0], "stress_GPa": [-0.8, 0.0, 0.81], "volume_change_per_unit_strain": 0.17, "defect": {"change_in_formation_energy_meV": [12, 0, -6], "mean_distance_from_As_to_its_4_nearest_Ni_Å": [2.408, 2.409, 2.411]}}}, "run_times": ["PBEsol relaxation, in the DFT code (96 atoms): 40 s on 16 vCPUs (AMD EPYC).", "PBEsol relaxation and search for lower states of the perfect supercell, in the DFT code (96 atoms): 55 s on 16 vCPUs (AMD EPYC).", "PBEsol relaxation and search for lower states, in the DFT code (96 atoms): 159 s on 16 vCPUs (AMD EPYC).", "PBEsol relaxations and searches for lower states under strain of the perfect supercell, in the DFT code, 3 runs (96 atoms): 97 to 246 s each on 16 vCPUs (AMD EPYC).", "PBEsol relaxations and searches for lower states under strain, in the DFT code, 3 runs (96 atoms): 278 to 1,003 s each on 16 vCPUs (AMD EPYC).", "r²SCAN relaxation and search for lower states of the perfect supercell, in the DFT code (96 atoms): 91 s on 16 vCPUs (AMD EPYC).", "r²SCAN relaxation and search for lower states, in the DFT code (96 atoms): 426 s on 16 vCPUs (AMD EPYC).", "RPBE relaxation and search for lower states of the perfect supercell, in the DFT code (96 atoms): 55 s on 16 vCPUs (AMD EPYC).", "RPBE relaxation and search for lower states, in the DFT code (96 atoms): 117 s on 16 vCPUs (Intel Xeon)."]}